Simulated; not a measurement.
{"formula": "La2PtZn3Ga4", "space_group": "P-4m2", "property": "plasma frequency and Fermi velocity", "method": {"name": "r²SCAN", "program": "The DFT code and BoltzTraP2 26.3.1", "known_error": "In our tests on 28 metals, its plasma frequencies missed the measured ones by 13% in the median and were mostly too high, most of all in the magnets Fe and FeSn, at 1.7 and 2.6 times the measured."}, "notes": ["BoltzTraP2 interpolated the bands from 660 irreducible k-points. The sums over the Fermi surface are at 300 K, without spin–orbit coupling. The plasma frequency is Drude's, unscreened. All electrons are taken to have one mean free path λ, which isn't calculated. Correlations that make electrons heavier are left out."], "structure": {"cell": {"a": 4.314, "c": 10.478}, "sites": [["La", "2g", 0, 0.5, 0.2476], ["Pt", "1a", 0, 0, 0], ["Zn", "1b", 0.5, 0.5, 0], ["Zn", "2g", 0, 0.5, 0.6332], ["Ga", "1c", 0.5, 0.5, 0.5], ["Ga", "1d", 0, 0, 0.5], ["Ga", "2g", 0, 0.5, 0.8715]], "relaxed_in": "r²SCAN", "starting_structure": "a calculated one from the Alexandria database"}, "values": {"plasma_frequency_eV": 4.72, "rms_fermi_velocity_1e5_m_per_s": 6.47, "resistivity_times_mean_free_path_1e-16_ohm_m2": 15.3, "lowest_plasma_frequency_eV": 4.26, "highest_plasma_frequency_eV": 4.93, "resistivity_times_mean_free_path_along_best_axis_1e-16_ohm_m2": 14.1, "resistivity_times_mean_free_path_along_worst_axis_1e-16_ohm_m2": 18.6}, "ground_state": {"method": "r²SCAN", "program": "dft", "energy_above_hull_meV_per_atom": 44, "magnetic_order": "none"}, "notes_on_the_results": {"notes": ["The plasma frequency is 4.93 eV in the ab plane and 4.26 along c, with a root mean square of 4.72. On their own k-mesh, these sums have 0.40 states per eV and atom at the Fermi level.", "The resistivity times λ is 14.1 × 10⁻¹⁶ Ω m² in the ab plane and 18.6 along c, with a harmonic mean of 15.3."]}, "run_times": {"this_property": ["r²SCAN single point with band energies (10 atoms, 256 k-points, bands at 50 k-points): 31 s on 4 vCPUs (AMD EPYC).", "r²SCAN single point with band energies, 6 runs (10 atoms, 256 k-points): from 14 s (bands at 115 k-points) to 33 s (bands at 320 k-points) on 16 vCPUs (AMD EPYC), summing to 2.6 min.", "BoltzTraP2, band interpolation and Boltzmann transport, 4 runs (10 atoms, 5 bands): from 3 s (50 irreducible k-points) to 8 s (660 irreducible k-points) on 4 vCPUs (AMD EPYC), summing to 20 s.", "Together these used 45 vCPU-minutes."]}}